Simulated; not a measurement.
{"material": "amorphous Hf₆₀Zr₄₀ oxide", "nominal_atomic_percent": {"Hf": 20.0, "O": 66.67, "Zr": 13.33}, "how_its_cells_were_made": "The learned potential PET-MAD-S 1.6 cooled 6 melts of about 100 atoms (starting temperature 4000 to 4500 K) at 93 to 280 K/ps, with its pressure corrected to DFT's, to 45% of their starting temperature, and then to 300 K in a few ps. VASP, in r²SCAN+rVV10 without spin, then relaxed each glass's atoms and volume at 0 K. Springs kept the hot anions from pairing. So fast a quench leaves more disorder than a real glass has, and the composition may really crystallise or unmix.", "cell": "Number 2 of 6. One cell's values scatter about the glass's.", "atoms_in_the_cell": {"Hf": 20, "O": 68, "Zr": 14}, "structure": {"method": "A learned potential's quench, last relaxed in r²SCAN+rVV10 by our DFT code.", "cubic_cell_side_angstrom": 10.661, "positions_angstrom": {"Hf": [[5.6, 5.69, 5.76], [7.53, 7.62, 8.54], [4.56, 2.5, 5.5], [4.68, 6.76, 10.5], [3.08, 5.32, 7.84], [0.94, 10.52, 1.11], [8.88, 7.17, 5.06], [5.77, 1.08, 8.23], [1.53, 4.75, 0.58], [6.3, 1.96, 2.68], [2.23, 8.83, 9.26], [3.34, 10.07, 4.11], [0.43, 3.47, 7.09], [3.12, 6.43, 2.82], [6.08, 5.1, 2.66], [7.95, 3.6, 8.22], [4.58, 8.67, 7.02], [4.81, 3.42, 10.46], [9.35, 2.45, 1.38], [7.73, 10.17, 0.33]], "O": [[4.33, 4.23, 6.51], [6.36, 7.79, 10.13], [9.4, 10.42, 6.69], [9.19, 5.1, 4.9], [0.77, 1.7, 1.97], [6.05, 5.0, 0.5], [3.36, 5.6, 0.96], [4.19, 1.63, 9.46], [4.46, 5.5, 4.0], [5.14, 7.0, 2.06], [4.33, 5.0, 9.33], [3.91, 9.88, 8.55], [7.77, 8.86, 4.42], [5.08, 9.23, 5.04], [7.71, 1.22, 1.43], [7.91, 1.43, 8.54], [9.78, 6.85, 3.28], [7.11, 4.49, 6.52], [1.21, 5.6, 6.89], [9.78, 0.54, 0.22], [6.0, 9.7, 1.68], [1.12, 10.37, 8.17], [9.12, 2.75, 6.62], [8.42, 8.75, 1.53], [10.17, 4.44, 1.3], [9.5, 6.75, 10.27], [2.72, 9.23, 6.07], [6.34, 1.76, 6.3], [1.12, 7.94, 7.73], [1.69, 5.98, 4.24], [3.65, 7.33, 8.68], [9.77, 2.88, 3.48], [1.85, 3.96, 2.57], [6.09, 3.54, 4.31], [6.11, 3.04, 8.96], [0.71, 8.72, 10.58], [6.28, 9.91, 7.21], [4.77, 3.54, 2.12], [3.77, 6.73, 6.3], [3.88, 1.3, 6.92], [0.27, 9.29, 2.41], [7.65, 6.34, 1.9], [7.55, 5.59, 9.01], [1.36, 10.63, 4.38], [3.57, 8.47, 0.29], [5.14, 0.85, 4.06], [7.6, 3.63, 2.29], [2.98, 2.13, 4.17], [0.04, 8.19, 5.32], [8.54, 3.33, 10.35], [2.3, 3.42, 7.97], [6.14, 7.24, 7.1], [4.9, 1.5, 1.18], [2.92, 8.22, 3.64], [6.12, 10.61, 9.89], [0.98, 1.53, 6.3], [2.34, 0.15, 10.3], [0.79, 3.78, 5.12], [7.7, 1.33, 4.13], [2.95, 0.11, 2.14], [1.55, 5.71, 9.48], [6.87, 6.43, 4.31], [2.72, 3.12, 0.21], [8.55, 9.36, 9.26], [9.85, 4.58, 8.25], [1.16, 6.39, 1.78], [9.02, 7.17, 7.16], [0.31, 2.06, 8.78]], "Zr": [[0.61, 10.02, 6.2], [0.07, 4.97, 3.44], [3.05, 2.31, 2.08], [8.16, 5.24, 0.27], [0.89, 2.0, 4.27], [4.39, 10.38, 0.25], [10.55, 6.47, 8.46], [6.83, 8.1, 2.64], [1.82, 7.28, 5.68], [10.26, 7.73, 1.47], [8.12, 3.28, 4.99], [6.75, 10.52, 5.26], [2.37, 1.39, 8.46], [9.62, 0.48, 8.58]]}}, "density": {"method": "The volume that VASP's r²SCAN+rVV10 gave after the learned potential's quench.", "known_error": "It was 4% from the measured density (root mean square) in 45 oxide glasses and dense films.", "g_per_cm3": 8.13}, "thermal_conductivity": {"method": "Calculated by the harmonic theory of Allen and Feldman, in r²SCAN+rVV10 without spin, by our plane-wave PAW DFT code. That relaxed the cell's atoms again at its volume, to 0.003 eV/Å, and found its force constants by perturbation theory, at 500 eV and Γ. They were interpolated to 4×4×4 wavevectors, with the long-ranged forces of the Born charges. A mode's diffusivity sums its couplings to the others by the heat flux, and we gave that sum's delta function a Gaussian's standard deviation of 1.1 meV, which is four spacings of the lower half of the modes. The modes have Bose–Einstein statistics, and the structure is frozen at every temperature. Anharmonicity, the long free paths of sound waves, any electrons' heat and a film's interfaces are left out.", "known_error": "It usually reads low, and it failed its check on films. For about 55 bulk oxide glasses at room temperature, it gave a median 0.8 of the measured value, and 0.65 to 1.1 for eight in ten. About a quarter of those were measured as diffusivities, which we multiplied by our own heat capacities. For 19 oxide and nitride films the median was 0.8 too, but that range was 0.5 to 1.6, and it predicted the changes between one laboratory's films no better than assuming none. In–Zn and In–Ga–Zn oxides read 0.45 to 0.75, and no oxide of Hf or Zr could be checked. Other temperatures are nearly unchecked, and the cold values can be much lower still, as Si₃N₄'s was at 100 K.", "at_300_k_w_per_m_k": 0.915, "along_x_y_and_z_at_300_k_w_per_m_k": [0.909, 0.942, 0.895], "by_temperature_w_per_m_k": {"100 K": 0.438, "150 K": 0.619, "200 K": 0.753, "250 K": 0.848, "300 K": 0.915, "400 K": 0.998, "500 K": 1.04, "600 K": 1.07}}, "dielectric_response": {"method": "Perturbation theory in r²SCAN+rVV10 by our DFT code, on a shifted 2×2×2 mesh, with the ions' part from the harmonic modes at Γ. One soft mode can dominate that part in a cell.", "known_error": "These weren't themselves checked against measurements. In 356 oxide cells both constants were a median 2% above those of a method in VASP, whose static constant erred by about 25% against measured oxides. That one was 1.6 to 1.8 times too high for five of nine films with much La or Zr, and only 0.4 to 0.6 of the four highest measured constants, those of Nb₂O₅, SrTa₂O₆, LaLuO₃ and a bismuth borate.", "electronic_dielectric_constant": 4.7, "static_dielectric_constant": 23.9, "mean_born_charges_e": {"Hf": 5.09, "O": -2.56, "Zr": 5.16}}, "notes_on_the_results": {"remarks": ["2 of the 6 melts showed Bragg peaks at first, and ended amorphous only when cooled again, faster."]}, "run_times": ["r²SCAN+rVV10 relaxation, perturbation theory with a field and Allen–Feldman sums in our DFT code (102 atoms): 774 s on 16 vCPUs (AMD EPYC)."]}